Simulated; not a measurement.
{"formula": "BaZnCl4", "space_group": "Pbcn", "property": "dielectric response", "method": {"name": "r²SCAN perturbation theory for the field, and r²SCAN+rVV10 finite displacements for the vibrations, at 0 K", "program": "dft", "known_error": "In our tests against measurements, in r²SCAN, electronic permittivities of main-group and closed-shell compounds were typically 4% too high (65 crystals), and static ones under 20 were 4% off (85, mostly measured at room temperature)."}, "notes": ["The indices and the reflectance, at normal incidence, hold well below the gap and above the vibrations, and the polarisability is by Clausius and Mossotti's relation. A single permittivity is a mean over directions, and the single index and the reflectance follow from the mean electronic permittivity. The principal indices are listed lowest first, and the birefringence is their spread.", "Tensors have x along a and y in the plane of a and b, and a Born tensor is that of the atom at its site's listed position, with a row for each direction of the field. An element's sites are numbered in the structure's order.", "The listed frequencies are harmonic, at Γ and transverse, with each degenerate set given once. Stability away from Γ wasn't calculated.", "The remaining notes are on the crystal's structure and ground state.", "The gap of a halide in r²SCAN+rVV10 is typically 25 to 35% too narrow, by our tests."], "structure": {"cell": {"a": 6.487, "b": 15.28, "c": 6.755}, "sites": [["Ba", "4c", 0, 0.1291, 0.25], ["Zn", "4c", 0, 0.3897, 0.25], ["Cl", "8d", 0.1425, 0.299, 0.0189], ["Cl", "8d", 0.2458, 0.037, 0.9071]], "relaxed_in": "r²SCAN+rVV10", "starting_structure": "a measured one from the Crystallography Open Database"}, "values": {"static_permittivity": 7.83, "electronic_permittivity": 2.92, "ionic_permittivity": 4.91, "refractive_index": 1.71, "principal_refractive_indices": [1.701, 1.709, 1.718], "birefringence": 0.017, "reflectance_below_the_gap": 0.069, "electronic_polarisability_Å3_per_formula_unit": 15.6, "static_permittivity_tensor": [[8.89, 0, 0], [0, 6.26, 0], [0, 0, 8.34]], "electronic_permittivity_tensor": [[2.92, 0, 0], [0, 2.95, 0], [0, 0, 2.89]], "born_charges_e": [{"site": "Ba", "mean": 2.68, "tensor": [[2.58, 0, 0.11], [0, 2.88, 0], [0.16, 0, 2.58]]}, {"site": "Zn", "mean": 2.0, "tensor": [[2.05, 0, 0.08], [0, 1.96, 0], [0.13, 0, 1.99]]}, {"site": "Cl1", "mean": -1.17, "tensor": [[-1.05, -0.03, 0.5], [-0.01, -1.26, -0.02], [0.46, 0, -1.2]]}, {"site": "Cl2", "mean": -1.17, "tensor": [[-1.26, -0.32, 0.35], [-0.36, -1.16, -0.02], [0.35, -0.06, -1.09]]}], "infrared_active_frequencies_cm-1": [26, 32, 34, 56, 66, 78, 88, 99, 101, 105, 113, 119, 120, 144, 147, 156, 165, 177, 190, 269, 269, 273, 286, 292, 292], "permittivity_that_each_adds": [0.25, 0.57, 0.1, 0.55, 1.09, 0.06, 0.22, 0.0, 0.0, 0.07, 0.28, 0.0, 0.0, 0.16, 0.21, 0.11, 0.26, 0.45, 0.06, 0.1, 0.09, 0.1, 0.0, 0.12, 0.06], "other_optical_frequencies_cm-1": [37, 38, 47, 50, 50, 55, 57, 58, 71, 74, 74, 77, 83, 85, 96, 101, 105, 106, 106, 107, 124, 127, 127, 134, 144, 146, 156, 164, 166, 167, 172, 178, 197, 213, 269, 270, 280, 281, 287, 287, 290, 292, 304, 304], "highest_polar_longitudinal_frequency_cm-1": 319}, "ground_state": {"method": "r²SCAN+rVV10", "program": "dft", "energy_above_hull_meV_per_atom": 0, "magnetic_order": "none"}, "notes_on_the_results": {"notes": ["Of the 4.91 that the ions add to the mean permittivity, 1.09 comes from the vibration at 66 cm⁻¹ (kinetic energy 69% Cl, 20% Ba and 11% Zn), 0.57 from that at 32 cm⁻¹ (56% Cl, 30% Ba and 14% Zn) and 0.55 from that at 56 cm⁻¹ (44% Cl, 42% Ba and 14% Zn). The lowest vibration that adds 0.1 or more is at 26 cm⁻¹ (57% Cl and 39% Ba), and adds 0.25. The polar vibrations' mean frequency, weighted by what each adds and taken over inverse squares, is 56 cm⁻¹.", "The lowest optical vibration's kinetic energy is 57% Cl and 39% Ba, and the highest one's 68% Cl and 32% Zn.", "The structure's symmetry forbids piezoelectricity."]}, "run_times": {"this_property": ["r²SCAN+rVV10 finite-difference Γ-point phonons with their ground state (24 atoms, 18 k-points): 91 s on 16 vCPUs (AMD EPYC).", "r²SCAN DFPT permittivity and Born charges with their ground state (24 atoms, 18 k-points, further k-points of its own for the field's response): 21 s on 16 vCPUs (AMD EPYC).", "Together these used 30 vCPU-minutes."]}}